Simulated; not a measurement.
{"formula": "Pb5(AsO4)3Cl", "space_group": "P6_3/m", "property": "band gap", "method": {"name": "HSE06, without phonons or spin–orbit coupling, but for the values that name the coupling", "program": "dft", "known_error": "In our tests on ten halides of Tl or Pb, HSE06 without spin–orbit coupling missed the measured gap by 0.3 eV on average, either way."}, "notes": ["HSE06's band edges were sought on its k-mesh, at points where the ground state's bands lie at or near their edges, and where its own levels pointed to a narrower gap. So a place that symmetry doesn't fix is usually taken from those bands, and is only rough.", "The change that spin–orbit coupling makes to the gap is from HSE06 made self-consistent with it.", "HSE06's band edges weren't searched for again with the coupling, so its gap with that may really be narrower.", "In our tests on five halides of Tl or Pb, HSE06's gap with the coupling was 0.4 to 1.0 eV narrower than the measured one.", "Coordinates of k are in the reciprocal axes of the conventional cell."], "caution": "The crystal's structure or ground state is in some doubt; see the notes after the results.", "values": {"band_gap_eV": 4.31, "gap_type": "indirect", "valence_top_at": "near k = (0, 0, 0.39)", "conduction_bottom_at": "Γ", "least_direct_gap_eV": 4.52, "least_direct_gap_at": "near k = (0, 0, 0.12)", "band_gap_with_spin_orbit_eV": 3.97, "least_direct_gap_with_spin_orbit_eV": 4.17}, "structure": {"cell": {"a": 10.334, "c": 7.372}, "sites": [["Pb", "4f", "1/3", "2/3", 0.0062], ["Pb", "6h", 0.2561, 0.0159, 0.25], ["As", "6h", 0.4102, 0.382, 0.25], ["O", "6h", 0.1585, 0.662, 0.25], ["O", "6h", 0.5185, 0.1198, 0.25], ["O", "12i", 0.092, 0.3594, 0.5673], ["Cl", "2b", 0, 0, 0]], "relaxed_in": "r²SCAN", "starting_structure": "a measured one from the Crystallography Open Database"}, "ground_state": {"method": "r²SCAN", "program": "dft", "energy_above_hull_meV_per_atom": 0, "band_gap_eV": 3.57, "band_gap_with_spin_orbit_eV": 3.24, "magnetic_order": "none"}, "notes_on_the_results": {"notes": ["The remaining notes are on the crystal's structure and ground state.", "The ground state's band edges weren't searched for again with spin–orbit coupling, so its gap with that may be too wide."]}, "run_times": {"this_property": ["HSE06 single point with band energies, 2 runs (42 atoms, 12 k-points): 38 s (bands at 2 k-points) and 45 s (bands at 6 k-points) on 32 vCPUs (AMD EPYC).", "HSE06+SOC single point with band energies (42 atoms, 12 k-points, bands at 2 k-points): 5.7 min on 32 vCPUs (AMD EPYC).", "Together these used 3.8 vCPU-hours."]}}